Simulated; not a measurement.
{"formula": "AgMgGaF6", "space_group": "P-31c", "property": "large polarons", "method": {"name": "r²SCAN, by Fröhlich's model and Feynman's solution of it, from the band masses, the Born charges and the vibrations at Γ", "program": "dft", "known_error": "In our tests on six simple semiconductors and halides, the electrons' coupling lay within 20% of the value that follows from measurements in five (listed by Devreese, arXiv:cond-mat/0004497) and was half of it in CuCl (whose measured phonon we took from memory), and holes, edges of d or f bands and compounds of Pb, Bi or Po weren't tested."}, "notes": ["Masses are in electron masses, at the polar phonons' energy from each band edge, and α is the Fröhlich coupling. The model leaves out short-range forces, which can trap a carrier whatever its α.", "The remaining notes are on the crystal's structure and ground state.", "r²SCAN puts Cu's and Ag's filled d levels too high, so such a compound's gap is typically 1 to 2 eV too narrow, and can close."], "structure": {"cell": {"a": 5.202, "c": 10.284}, "sites": [["Ag", "2b", 0, 0, 0], ["Mg", "2c", "1/3", "2/3", 0.25], ["Ga", "2d", "2/3", "1/3", 0.25], ["F", "12i", 0.0132, 0.3806, 0.6482]], "relaxed_in": "r²SCAN", "starting_structure": "a calculated one from the Alexandria database"}, "values": {"electron_frohlich_coupling": 3.88, "electron_polaron_binding_meV": 171, "electron_polaron_mass_m_e": 1.3, "hole_frohlich_coupling": null, "hole_polaron_binding_meV": null, "hole_polaron_mass_m_e": null, "mean_longitudinal_polar_phonon_meV": 42}, "ground_state": {"method": "r²SCAN", "program": "dft", "energy_above_hull_meV_per_atom": 28, "magnetic_order": "none"}, "notes_on_the_results": {"notes": ["ε∞ is 2.20 and ε₀ is 5.56, and 1/ε∞ − 1/ε₀, as a mean over directions, is 0.275. The longitudinal polar modes that screen most lie between 13 and 70 meV. One mean stands for them only roughly.", "Electrons, at Γ: the conductivity mass is 0.54, and α uses ⟨√m⟩² = 0.54. Summed over the polar modes, α is 3.88, and with a mean phonon of 42 meV the length √(ħ/2mω) is 13.0 Å. The polaron is bound by 171 meV, and its mass is 1.3.", "Holes, at Γ: the conductivity mass is 4.7, and α uses ⟨√m⟩² = 5.5, over 2 bands. Summed over the polar modes, α is 12.38, and with a mean phonon of 42 meV the length √(ħ/2mω) is 4.0 Å. The polaron is bound by 805 meV, and its mass is 3500. With the band's anisotropy, the coupling is taken to add to the polaron's mass as α = 14.79 would in a round band. The bands' mixing, which is left out, would make the polaron heavier. By direction and band, the masses run from about 1.9 to 21 or more, so one mass stands for them only roughly. The polaron's binding and mass are unsure, since so strongly coupled a carrier may well trap itself and hop, which a large polaron's model doesn't describe. None of these numbers for the holes counts as a value, since in r²SCAN another valley at M, or a flat stretch of the band, lies within 0.05 eV of their edge, and the model leaves that out."]}, "run_times": {"this_property": ["r²SCAN DFPT Γ-point phonons, permittivity and Born charges with their ground state (18 atoms, 75 k-points, further k-points of its own for the field's response): 42 s on 16 vCPUs (AMD EPYC).", "r²SCAN single point with band energies (18 atoms, 48 k-points, bands at 56 k-points): 9 s on 16 vCPUs (AMD EPYC).", "r²SCAN single point with band energies, 3 runs (18 atoms, 48 k-points): from 8 s (bands at 6 k-points) to 11 s (bands at 18 k-points) on 4 vCPUs (AMD EPYC), summing to 29 s.", "Together these used 16 vCPU-minutes."]}}